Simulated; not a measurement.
{"formula": "AgScO2", "space_group": "R-3m", "property": "lattice thermal conductivity", "of": {"temperature_K": 600}, "method": {"name": "the phonons' Boltzmann equation with three-phonon, four-phonon and isotope scattering, and wave-like tunnelling between branches, on forces from r²SCAN", "program": "The DFT code, phono3py 4.13 and FourPhonon 1.3, with our own scripts for the force constants", "known_error": "In our tests near 300 K, some in PBEsol, crystals that were too anharmonic for this method or had imaginary modes came out at 0.3 to 4 times the measured value."}, "notes": ["The crystal is taken as perfectly ordered, and any mixing of its elements on one kind of site, as in a solid solution, would usually lower the conductivity, and greatly if their masses differ widely.", "Wavevectors q are in the reciprocal axes of the conventional cell.", "The remaining notes are on the crystal's structure and ground state.", "r²SCAN puts Cu's and Ag's filled d levels too high, so such a compound's gap is typically 0.8 to 1.5 eV too narrow, and can close."], "caution": "Some of these results are doubtful; see the notes after them.", "structure": {"cell": {"a": 3.204, "c": 18.604}, "sites": [["Ag", "3a", 0, 0, 0], ["Sc", "3b", 0, 0, 0.5], ["O", "6c", 0, 0, 0.1116]], "relaxed_in": "r²SCAN", "starting_structure": "a calculated one from the Materials Project"}, "values": {"conductivity_W_per_m_K": null}, "ground_state": {"method": "r²SCAN", "program": "dft", "energy_above_hull_meV_per_atom": 0, "magnetic_order": "none"}, "notes_on_the_results": {"notes": ["The conductivity isn't settled, since at 600 K the calculated widths of its phonons are on average 11.3% of their frequencies, and we trust this perturbation theory only up to 8%. Without four-phonon scattering, whose calculated rates are unsure once they are so high, the mean width would be 2.0%. The fitted force constants give no imaginary phonon.", "The solution itself came to 10.1 W/(m K), as a mean over directions. That and the figures below may be far off, and count as no values. In our tests, crystals that were too anharmonic mostly came out at 0.4 to 0.9 times their measured conductivities, but CuI at 4 times. The force constants were fitted to the forces in 108 randomly displaced supercells, with Born charges found by perturbation theory with r²SCAN.", "By direction, the solution came to 9.33 W/(m K) in the plane of a and b, and 11.7 along c.", "The heat capacity is 2.83 MJ/(m³ K). In displacements as large as classical thermal motion's, the cubic forces are 26% of the harmonic ones. The strongest bonds set that figure, which says little of a loosely held atom. Over all the modes, most of which carry little heat, the phonons' widths are on average 11.3% of their frequencies, and would be 2.0% without four-phonon scattering. Four-phonon collisions make 21% of the scattering of those that carry the heat.", "Half of the heat is carried by phonons below 116 cm⁻¹, and nine tenths below 303, in a spectrum that reaches 688. Half is carried by free paths of over 16 nm, in modes that hold 3.0% of the heat capacity. Half is carried by phonons that are faster than 4.0 km/s, and half by those that live longer than 3.9 ps. These medians follow whichever modes still carry the heat, so more scattering can raise them.", "By frequency, in steps of 50 cm⁻¹ from zero, the shares of the heat are 26, 15, 24, 12, 7, 6, 3, 2 and 2%, with 4% above 450. By branch, counted from the lowest at each wavevector, the first 6 carry 14, 9, 30, 15, 18 and 6%, and the other 6 together 7%.", "These are the 8 modes with the largest shares of the heat on this mesh of 3,969 wavevectors, each with its number of equivalent wavevectors, its frequency, speed and lifetime, and their joint share: branch 3 at q = (0, 0, 1/3), ×2, 47 cm⁻¹, 7.8 km/s, 37 ps, 1.8%; branch 3 at q = (1/21, 0, 1/3), ×6, 49 cm⁻¹, 7.0 km/s, 16 ps, 1.5%; branch 2 at q = (1/21, 0, 0), ×6, 20 cm⁻¹, 3.3 km/s, 64 ps, 1.4%; branch 1 at q = (0, 1/21, 1/3), ×6, 22 cm⁻¹, 3.1 km/s, 64 ps, 1.1%; branch 2 at q = (1/21, 0, 1/3), ×6, 32 cm⁻¹, 3.8 km/s, 42 ps, 1.1%; branch 2 at q = (1/21, 1/21, 1/3), ×12, 41 cm⁻¹, 3.7 km/s, 26 ps, 1.1%; branch 1 at q = (1/21, 0, 1/3), ×6, 23 cm⁻¹, 3.1 km/s, 51 ps, 0.9%; branch 2 at q = (0, 1/21, 1/3), ×6, 32 cm⁻¹, 3.8 km/s, 34 ps, 0.9%. The modes nearest Γ also stand for the longer waves that the mesh misses, so their shares, and those of the lowest frequencies, depend on the mesh. The four-phonon rates are sampled at random, so the lifetime and share of a mode that is scattered mostly that way can be far off.", "It would be 56% higher without four-phonon scattering, the same with one isotope of each element, and 1% lower by relaxation times, which treat every collision as resisting the flow. The rise without four-phonon scattering is more than those collisions' share suggests, partly since it rests on modes with little other scattering, which are sampled coarsely. Tunnelling between modes gives 3% of it, or 0.29 W/(m K), which is left out of the shares of the heat above. Our own correction for the longest sound waves, which phono3py's mesh samples poorly, gives 5% of the conductivity. In grains of 100 nm, whose walls scatter every phonon, it is 7.86 W/(m K), or 78% as much. Of the heat in those grains, tunnelling aside, half is carried below 134 cm⁻¹ and nine tenths below 331, and the lowest three branches carry 44%. With the bulk crystal's tunnelling, the conductivity within such a grain is 7.52 W/(m K) along a, 7.52 along b and 8.55 along c. Tunnelling isn't calculated again for the mean values without four-phonon scattering, with one isotope of each element and in grains, but is held at 0.29 W/(m K).", "By the fitted force constants, the lowest optical mode at Γ is 92 cm⁻¹, moving the atoms mostly perpendicular to c, with 41% of its kinetic energy on Ag, 40% on Sc and 19% on O; and the lowest mode of the waves that double the cell, at q = (0, 0, 3/2), is 39 cm⁻¹, moving the atoms mostly perpendicular to c, with 60% of its kinetic energy on Sc and 40% on O. Under 40 cm⁻¹ the fit can be off by tens of cm⁻¹, and can hide a weak instability.", "At 600 K its phonons are strongly damped. Heat then also shifts their frequencies, which is left out, and can change the value by a third or more.", "A separate calculation of its harmonic spectrum, by frozen waves, found no imaginary mode at its own wavevectors."]}, "run_times": {"this_property": ["Drawing of randomly displaced supercells: 1 s on 4 vCPUs (Intel Xeon).", "r²SCAN single point, 112 runs: from 6 s (16 atoms, 2×2×2 k-mesh) to 32 s (32 atoms, 18 k-points) on 4 vCPUs (AMD EPYC), summing to 24 min.", "r²SCAN DFPT permittivity and Born charges with their ground state (4 atoms, 196 k-points, further k-points of its own for the field's response): 12 s on 4 vCPUs (AMD EPYC).", "phono3py and FourPhonon, phonon Boltzmann transport with three-phonon scattering and randomly sampled four-phonon processes, after a fit of force constants to given forces (4 atoms, 3,969 three-phonon q-points): 4.6 min on 16 vCPUs (AMD EPYC).", "Together these used 2.9 vCPU-hours."]}}